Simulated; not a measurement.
{"formula": "Sr4Au2O", "space_group": "I4/mmm", "property": "optical response and colour of a metal", "method": {"name": "r²SCAN", "program": "dft", "known_error": "In our tests on 21 metals, its reflectance near 633 nm missed the measured one by 4 percentage points in the median, but by 19 to 28 in copper, TiN and AuAl₂, and in an earlier test by 38 in VN."}, "notes": ["The spectrum is that of independent particles, without local fields or spin–orbit coupling. The free electrons' damping isn't calculated, but taken as 0.1 eV. The transitions between bands are smeared by 0.1 eV, and their lifetimes, which would smooth peaks and dips, are left out.", "A reflectance is a flat surface's at normal incidence, and the colour is that of its mirror reflection in daylight. They and ε are means over polarisations. The film is free-standing and has that mean ε, and the sunlight is AM1.5G. The sphere is far smaller than the wavelength, and a value for a range is a mean over photon energy. The dip is the lowest clear local minimum from 390 to 750 nm, and its place is only rough.", "r²SCAN puts the filled d bands of Au too high, so any transitions from them begin too low, in a true metal by some tenths of an eV.", "The lowest plasmon is taken as the first energy at which ε₁ rises through zero with an ε₂ under 2, or under 5 if that zero is sharp. The strongest peak of energy loss can lie far higher."], "values": {"unscreened_plasma_energy_of_free_electrons_eV": 2.97, "least_unscreened_plasma_energy_over_polarisations_eV": 2.02, "polarisation_of_plasmon_and_onset": "across c", "lowest_plasmon_eV": 2.92, "interband_onset_eV": null, "width_of_clear_window_above_plasmon_eV": 0.23, "reflectance_percent": {"450 nm": 43, "550 nm": 55, "633 nm": 62, "650 nm": 62}, "permittivity_at_633_nm": {"ε1": -4.8, "ε2": 4.8}, "dip_in_reflectance": {"wavelength_nm": 400, "reflectance_percent": 7}, "interband_ε2": {"0.5 eV": 37, "0.75 eV": 23, "1 eV": 21, "1.25 eV": 25, "1.5 eV": 12, "2 eV": 4.7, "3 eV": 1.2, "5 eV": 6.3}, "plasmonic_quality_−ε1/ε2_at_633_nm": 1.0, "colour_CIELAB": {"L*": 79, "a*": -1, "b*": 19, "C*": 19}, "sunlight_absorbed_by_an_opaque_piece_percent": 43, "daylight_through_a_10_nm_film_percent": 66, "width_of_hyperbolic_range_eV": 0.0, "absorption_of_a_small_sphere_in_water_um2_per_um3": {"400 to 700 nm": 51, "700 to 1350 nm": 8.3}, "mean_interband_ε2_from_800_to_2500_nm": 22}, "structure": {"cell": {"a": 4.948, "c": 16.33}, "sites": [["Sr", "4c", 0, 0.5, 0], ["Sr", "4e", 0, 0, 0.1748], ["Au", "4e", 0, 0, 0.3675], ["O", "2a", 0, 0, 0]], "relaxed_in": "r²SCAN", "starting_structure": "a calculated one from the Alexandria database"}, "ground_state": {"method": "r²SCAN", "program": "dft", "energy_above_hull_meV_per_atom": 72, "magnetic_order": "none"}, "notes_on_the_results": {"notes": ["The free electrons' plasma energy is 2.97 eV (3.3 across c and 2.0 along c). The plasmon is given for light polarised across c, where the crystal conducts best. With the transitions between bands, the lowest plasmon lies at 2.92 eV, where that polarisation's ε₁ rises through zero and ε₂, with the free electrons' part, is 0.77. By axis, the lowest plasmons are: 2.92 eV across c and 7.54 eV (a zero at 0.25 eV is too damped) along c.", "Up to 8 eV, the mean ε₂ of the transitions between bands has a local peak of 7.8 at 4.6 eV. For light polarised across c, the ε₂ of the transitions between bands is already over 1 at 0.3 eV, the lowest energy that is looked at, so no onset is given. But it falls under 1 higher up. Counting only energies below 5 eV, it stays there longest from 2.76 eV, and that stretch ends at 3.15 eV. It stays under 1 from the plasmon up to 3.15 eV, which is a clear window of 0.23 eV.", "At 633 nm, by axis, ε is −6.6 + 3.6i across c and −1.2 + 7.3i along c. Depending on the polarisation, it reflects 73% across c and 41% along c, a contrast of 32 points.", "Between 0.5 and 5 eV, a small sphere of it in water absorbs with its most prominent peak at 2.44 eV, where its cross-section for each volume is 90 μm² per μm³ and ε is −2.8 + 2.2i for the polarisation that absorbs most. The sphere's plasmon needs ε₁ near −3.5 and a small ε₂.", "From 4.75 eV to 5.27 eV, ε₁ is negative for one polarisation and positive for another, and that is the widest of several such stretches. But to count as hyperbolic it has to be larger in size than ε₂ in both, and no such range is 0.05 eV wide. Within that stretch it comes nearest at 5.03 eV, where ε is −0.63 + 5.7i across c and 0.78 + 7.3i along c."]}, "run_times": {"this_property": ["r²SCAN single point with independent-particle optics (7 atoms, 392 k-points, 196-point k-mesh for the optics, 118 bands, k·p interpolation between the k-points): 51 s on 4 vCPUs (AMD EPYC)."]}}